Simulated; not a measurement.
{"formula": "RaYbCuS3", "space_group": "Cmcm", "property": "electric field gradients and quadrupole couplings", "method": {"name": "r²SCAN", "program": "dft", "known_error": "In our tests on 74 crystals, none a known magnet or with a U, 83 quadrupole couplings lay typically 10% from the measured ones, but small ones can be far off, and in four salts with nearly degenerate d orbitals Fe's Mössbauer splittings were mostly 1.6 to 3 times too large."}, "notes": ["The gradients are for atoms at rest. Vzz is the tensor's principal value of largest size. A coupling is the size of eQVzz/h, for the isotope's tabulated quadrupole moment Q (Stone, IAEA, INDC(NDS)-0833, 2021). A site's number counts its element's sites in the structure's order.", "Spin–orbit coupling is left out, which can move the gradients at and beside Yb. In our tests it moved some heavy elements' by next to nothing, and Bi's in Bi₂Se₃ by over half.", "We haven't compared a gradient at Ra with measurement, so the known error doesn't cover it.", "The gradients are those of the magnetic state, whose order, uneven filling of the orbitals or slight distortion can give a site a gradient or an asymmetry that the structure's symmetry forbids. Where it makes a site's atoms differ, the largest is given. An NQR line leaves out the hyperfine field of that order, which would split it.", "The remaining notes are on the crystal's structure and ground state.", "Nearly all the compounds of Ra from which the hull is built are copies of like elements' compounds, so a missing competing phase is likelier than usual.", "r²SCAN binds trivalent Yb too weakly, by about 0.6 eV for each Yb atom beyond its usual error, and divalent YbCl₂ by 0.4, in our tests against measurement. It also puts Yb's filled 4f levels too high, which narrows the gap of a compound of divalent Yb or closes it.", "r²SCAN can give a metal moments that are too large, or that the real one lacks, and can choose the wrong order."], "caution": "Some of these results are doubtful; see the notes after them.", "structure": {"cell": {"a": 4.035, "b": 13.767, "c": 10.239}, "sites": [["Ra", "4c", 0, 0.2573, 0.25], ["Yb", "4a", 0, 0, 0], ["Cu", "4c", 0, 0.534, 0.25], ["S", "4c", 0, 0.9431, 0.25], ["S", "8f", 0, 0.3719, 0.5615]], "relaxed_in": "r²SCAN", "starting_structure": "a guess, made by putting other elements into another crystal's structure, with its cell estimated from like compounds, by learned potentials and a fit to DFT's volumes"}, "values": {"sites": {"Ra": {"Vzz_1e21_V_per_m2": 10.4, "asymmetry": 0.62}, "Yb": {"Vzz_1e21_V_per_m2": null}, "Cu": {"Vzz_1e21_V_per_m2": -1.19, "asymmetry": 0.7, "Vzz_axis": "along c", "isotope": "63Cu", "quadrupole_coupling_size_MHz": 6.32, "highest_NQR_line_MHz": 3.41}, "S1": {"Vzz_1e21_V_per_m2": 6.03, "asymmetry": 0.58, "isotope": "33S", "quadrupole_coupling_size_MHz": 10.1, "highest_NQR_line_MHz": 5.33}, "S2": {"Vzz_1e21_V_per_m2": 4.14, "asymmetry": 0.24, "isotope": "33S", "quadrupole_coupling_size_MHz": 6.95, "highest_NQR_line_MHz": 3.51}}}, "ground_state": {"method": "r²SCAN", "program": "dft", "energy_above_hull_meV_per_atom": 0, "magnetic_order": "antiferromagnetic", "kind_of_order_is_decided_in_this_method": false}, "notes_on_the_results": {"notes": ["In 10²¹ V/m², Vzz comes out as +3.53 (asymmetry 0.60) at Yb. That isn't given as a value, since the f shell may be partly filled, and this calculation can't be relied on for which of its orbitals are filled.", "At Cu, a coarser mesh of k-points changes the gradient by 8%.", "At Ra, S1 and S2, a coarser mesh of k-points may change the gradient by up to a quarter, or by 0.04 × 10²¹ V/m² where it is small.", "The remaining notes are on the crystal's structure and ground state.", "The magnetic order is undecided, since the lowest states are too close to rank with confidence.", "With an open 4f shell on Yb, the crystal may really have a gap: in our tests r²SCAN left none in NaYbS₂, to which HSE06 gave 2.2 eV."]}, "run_times": {"this_property": ["r²SCAN single point with electric field gradients, with its SCF unconverged, 2 runs (24 atoms, spin-polarised): 10 min (168 k-points) and 13 min (360 k-points) on 16 vCPUs (Intel Xeon).", "r²SCAN single point with electric field gradients, 2 runs (24 atoms, spin-polarised): 13 min (168 k-points) and 20 min (360 k-points) on 32 vCPUs (Intel Xeon).", "r²SCAN single point, with its SCF unconverged (24 atoms, 168 k-points, spin-polarised): 7.6 min on 16 vCPUs (Intel Xeon).", "r²SCAN single point (24 atoms, 168 k-points, spin-polarised): 24 min on 32 vCPUs (Intel Xeon).", "Together these used 39 vCPU-hours."]}}